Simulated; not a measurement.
{"formula": "PtC4N2H16Cl6", "space_group": "Immm", "property": "lattice thermal conductivity", "of": {"temperature_K": 300}, "method": {"name": "harmonic phonons by finite displacements in r²SCAN+rVV10", "program": "Our DFT code for the forces and phonopy 4.13 for the interpolation, with our own scripts for the force constants and sums", "known_error": "In our tests of r²SCAN, 11 of 136 crystals with a measured structure had an imaginary mode, and in 7 crystals whose lowest mode was at 20i to 73i cm⁻¹, VASP's lay within 9 cm⁻¹ of it."}, "notes": ["The low modes, which move whole molecules or free atoms against one another, weren't tested against measurement.", "The values leave out spin–orbit coupling.", "The remaining notes are on the crystal's structure and ground state.", "In a crystal of molecules, the gap in r²SCAN+rVV10 was typically 35 to 45% narrower than by G₀W₀ in our tests.", "With spin–orbit coupling a gap in r²SCAN+rVV10 is usually too narrow, so it needn't be nearer the real one than the gap without."], "structure": {"cell": {"a": 6.924, "b": 9.946, "c": 11.095}, "sites": [["N", "4i", 0, 0, 0.2072], ["H", "8l", 0, 0.2111, 0.2209], ["H", "8m", 0.1179, 0, 0.1511], ["H", "16o", 0.1289, 0.1255, 0.3364], ["Pt", "2b", 0, 0.5, 0.5], ["C", "8l", 0, 0.1245, 0.2806], ["Cl", "4j", 0.5, 0, 0.2109], ["Cl", "8n", 0.2597, 0.1644, 0]], "relaxed_in": "r²SCAN+rVV10", "starting_structure": "a calculated one from the Materials Project"}, "values": {"conductivity_W_per_m_K": null}, "ground_state": {"method": "r²SCAN+rVV10", "program": "our DFT code", "energy_above_hull_meV_per_atom": 74, "magnetic_order": "none"}, "notes_on_the_results": {"notes": ["No conductivity was calculated, since the Boltzmann equation needs every phonon to be real.", "There are imaginary modes at 4 of the 5 wavevectors that were calculated. The lowest calculated mode is 63i cm⁻¹ at Γ. It has 55% of its kinetic energy on H, 19% on Cl, 15% on C and 11% on N. H moves furthest. So the crystal would distort at 0 K, unless zero-point motion prevents it. Heat can make such a structure stable, which harmonic phonons can't show."]}, "run_times": {"this_property": ["Our DFT code, r²SCAN+rVV10 single point, 115 runs: from 10 s (29 atoms, 128 k-points) to 73 s (58 atoms, 64 k-points) on 16 vCPUs, summing to 71 min.", "Our DFT code, r²SCAN DFPT permittivity and Born charges with their ground state (29 atoms, 45 k-points, further k-points of its own for the field's response): 24 s on 16 vCPUs (Intel Xeon).", "phonopy, phonon spectrum and thermal properties from given force constants (29 atoms): 10 s on 4 vCPUs (AMD EPYC).", "phonopy, phonon density of states from given force constants (29 atoms): 5 s on 4 vCPUs (AMD EPYC).", "Together these used 19 vCPU-hours."]}}